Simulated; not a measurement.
{"formula": "Tl4Ca3F10", "space_group": "I4/mmm", "property": "relaxed structure and formation energy", "method": {"name": "r²SCAN", "program": "our DFT code", "known_error": "On oxides and halides in our tests, it missed measured formation enthalpies by 0.07 eV per atom and volumes by 1% on average. Its competing phases and elements may have used any of our builds. Put on one zero, their energies agreed within 0.13 meV per atom in nine of ten, but about one magnetic run in fifty ended in another state."}, "notes": ["A learned potential took the relaxation's first steps, and DFT finished it. No distortion of lower symmetry was looked for, except any that an order of spins or orbitals brings, so the crystal may be unstable against one.", "The values with spin–orbit coupling rest on a further run, with no atom moved. All the others leave it out. In our tests on six compounds, our DFT code and VASP differed by 0.01 eV per atom on average in the coupling's effect on the formation energy.", "The hull is built from a list of measured and predicted phases of these elements, in the same method. Most of those were relaxed by a learned potential and then loosely by DFT, which in a few left the potential's cell as it was.", "Without spin–orbit coupling, which lowers free atoms of Tl, Pb, Bi and Po, the cohesive energy is too high.", "A label such as Tl1 counts that element's sites, in the structure's order.", "The formation energy is relative to hcp Tl, fcc Ca and F₂ molecules.", "Our list of phases has no other structure of this formula, so none was compared.", "Without spin–orbit coupling, the gap in r²SCAN of a halide of Tl or Pb is typically about 10% too narrow.", "With spin–orbit coupling a gap in r²SCAN is usually too narrow, so it needn't be nearer the real one than the gap without."], "values": {"formation_energy_eV_per_atom": -3.083, "energy_above_hull_meV_per_atom": 50, "cohesive_energy_eV_per_atom": 4.46, "band_gap_eV": 4.49, "gap_is_direct": true, "least_direct_gap_eV": 4.49, "density_g_per_cm3": 6.04, "volume_Å3_per_atom": 18.23, "magnetic_order": "none", "formation_energy_with_spin_orbit_eV_per_atom": -3.036, "band_gap_with_spin_orbit_eV": 4.27, "least_direct_gap_with_spin_orbit_eV": 4.28, "dimensions_of_bonding": 3, "is_polar": false, "nearest_neighbours_Å": {"Ca–F": 2.22, "Tl–F": 2.55}, "neighbours": {"Tl1": "5 F (1 at 2.55 and 4 at 3.04 Å) [4 more F at 3.15 Å]", "Tl2": "12 F (8 at 3.13 and 4 at 3.14 Å) [TlF₁₂ cuboctahedron]", "Ca1 and Ca2": "6 F at 2.22 to 2.25 Å [CaF₆ octahedron]", "F1, F2 and F4": "2 Ca at 2.22 to 2.23 Å (178 to 180° apart) and 4 Tl at 3.04 to 3.14 Å", "F3": "1 Ca at 2.25 Å and 1 Tl at 2.55 Å"}, "shortest_distances_of_other_pairs_Å": {"Tl–Ca": 3.74}, "lowest_mixture_of_other_formulas": [{"formula": "CaF2", "space_group": "Fm-3m", "share_of_atoms": 0.529, "formation_energy_eV_per_atom": -4.245, "structure_is_from": "the Materials Project"}, {"formula": "TlF", "space_group": "Pbcm", "share_of_atoms": 0.471, "formation_energy_eV_per_atom": -1.882, "structure_is_from": "the Materials Project"}], "energy_above_that_mixture_meV_per_atom": 50}, "structure": {"cell": {"a": 4.438, "c": 31.464}, "sites": [["Tl", "4e", 0, 0, 0.294], ["Tl", "4e", 0, 0, 0.43], ["Ca", "2a", 0, 0, 0], ["Ca", "4e", 0, 0, 0.1415], ["F", "4c", 0, 0.5, 0], ["F", "4e", 0, 0, 0.0707], ["F", "4e", 0, 0, 0.2129], ["F", "8g", 0, 0.5, 0.14]], "relaxed_in": "r²SCAN", "before_relaxation": {"source": "a calculated one from the Alexandria database", "space_group": "I4/mmm", "cell": {"a": 4.506, "c": 31.987}, "sites": [["Tl", "4e", 0, 0, 0.2937], ["Tl", "4e", 0, 0, 0.4301], ["Ca", "2a", 0, 0, 0], ["Ca", "4e", 0, 0, 0.1413], ["F", "4c", 0, 0.5, 0], ["F", "4e", 0, 0, 0.0706], ["F", "4e", 0, 0, 0.2125], ["F", "8g", 0, 0.5, 0.1403]]}}, "notes_on_the_results": {"notes": ["Through its 5 F, Tl1 shares a face with 1 Tl, edges with 4 Ca, and corners with 8 Tl (Tl–F–Tl 94 to 178°) and 1 Ca. Through its 12 F, Tl2 shares faces with 6 Tl and 8 Ca, and corners with 12 Tl. Through its 6 F, Ca1 shares faces with 8 Tl, and corners with 6 Ca (Ca–F–Ca 180°). Through its 6 F, Ca2 shares faces with 4 Tl, edges with 4 Tl, and corners with 1 Tl and 5 Ca (Ca–F–Ca 178 to 180°).", "The relaxed crystal is itself among the listed phases, one from Alexandria.", "No moments survive from a start with parallel spins.", "The band gap is direct, at a point near k = (0.47, 0, 0.91). The valence bands are as high at a point near k = (0.45, 0, 0), to within 0.01 eV. Here k is in the reciprocal axes of the conventional cell."]}, "run_times": {"relaxation_and_ground_state": ["The learned potential PET-MAD, first guess at the structure, which DFT may not use (17 atoms): 10 s on 4 vCPUs (AMD EPYC).", "Our DFT code, r²SCAN single point, 2 runs (17 atoms, 25 k-points): 9 s and 19 s (spin-polarised) on 4 vCPUs (Intel Xeon).", "Our DFT code, r²SCAN relaxation (17 atoms, 25 k-points, 5 steps): 9 s on 4 vCPUs (AMD EPYC).", "Our DFT code, r²SCAN relaxation (17 atoms, 144 k-points, 2 steps): 9 s on 16 vCPUs (Intel Xeon).", "Our DFT code, r²SCAN single point with band energies, 3 runs (17 atoms, 25 k-points): from 11 s (bands at 33 k-points) to 17 s (bands at 34 k-points) on 4 vCPUs, summing to 40 s.", "Our DFT code, r²SCAN+SOC single point with band energies, 2 runs (17 atoms, 25 k-points): 7 s (bands at 12 k-points) and 10 s (with a search for the band edges over many further k-points) on 16 vCPUs.", "Together these used 13 vCPU-minutes."]}}